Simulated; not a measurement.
{"formula": "C7H10Al3FNO12P3", "space_group": "P-1", "property": "point defect", "of": {"defect": "S on F's site"}, "method": {"name": "r²SCAN+rVV10 supercell at one k-point, searched from several starting structures in PBEsol, corrected for its size, and set against HSE06's band edges", "program": "VASP 6.6.1, with our DFT code for the band edges and the permittivity, and pydefect 0.10.1 for the correction", "known_error": "Twenty-four acceptors' levels were 0.26 eV from measured ones on average, and mostly too deep; formation energies were 0.5 eV off for Schottky and Frenkel pairs, nearly all in halides, and a like calculation of neutral oxygen vacancies was 0.8 eV off."}, "notes": ["Charges from +3 to −1 were calculated, in a supercell of 74 atoms whose images lie 9.1 Å apart. There, at one mean-value k-point, away from Γ, VASP relaxed 16 defect structures with PBEsol, and then, with r²SCAN+rVV10, the best at each charge that the defect held. A relaxation stops, often at its first step in the second functional, once it is predicted to gain under 4 meV more in the first or 8 meV in the second, and that gain is counted. One that runs out of steps may have up to 50 meV left. The size correction (after Kumagai and Oba) uses a static permittivity of 4.2 to 4.7 by axis.", "The remaining notes are on the crystal's structure and ground state.", "The gap in r²SCAN+rVV10 is typically 20 to 30% too narrow, by our tests."], "caution": "Some of these results are doubtful; see the notes after them.", "structure": {"cell": {"a": 9.127, "b": 9.265, "c": 9.326, "alpha": 77.93, "beta": 88.15, "gamma": 87.01}, "sites": [["N", "2i", 0.1557, 0.1174, 0.2872], ["H", "2i", 0.0147, 0.7273, 0.7645], ["H", "2i", 0.0354, 0.0973, 0.1074], ["H", "2i", 0.0495, 0.8417, 0.3757], ["H", "2i", 0.0679, 0.1418, 0.7755], ["H", "2i", 0.0656, 0.425, 0.4084], ["H", "2i", 0.095, 0.0186, 0.6566], ["H", "2i", 0.1834, 0.9656, 0.1517], ["H", "2i", 0.2819, 0.3293, 0.5671], ["H", "2i", 0.3294, 0.9665, 0.345], ["H", "2i", 0.4169, 0.0999, 0.5338], ["Al", "2i", 0.1645, 0.6328, 0.0703], ["Al", "2i", 0.3696, 0.6039, 0.6609], ["Al", "2i", 0.4375, 0.1312, 0.9062], ["C", "2i", 0.0111, 0.0802, 0.7083], ["C", "2i", 0.0818, 0.2433, 0.3018], ["C", "2i", 0.0924, 0.0235, 0.1965], ["C", "2i", 0.127, 0.3241, 0.3993], ["C", "2i", 0.248, 0.2721, 0.4848], ["C", "2i", 0.2761, 0.0675, 0.3658], ["C", "2i", 0.3238, 0.1431, 0.4667], ["P", "2i", 0.189, 0.3909, 0.8957], ["P", "2i", 0.3496, 0.8316, 0.8609], ["P", "2i", 0.3827, 0.6418, 0.321], ["O", "2i", 0.0231, 0.3726, 0.8946], ["O", "2i", 0.1951, 0.7818, 0.9244], ["O", "2i", 0.224, 0.4665, 0.0219], ["O", "2i", 0.2299, 0.4936, 0.7486], ["O", "2i", 0.2452, 0.6561, 0.2286], ["O", "2i", 0.2668, 0.2417, 0.9128], ["O", "2i", 0.3257, 0.6485, 0.4764], ["O", "2i", 0.3488, 0.9985, 0.8131], ["O", "2i", 0.3754, 0.7668, 0.7218], ["O", "2i", 0.46, 0.4904, 0.3219], ["O", "2i", 0.4623, 0.7653, 0.9767], ["O", "2i", 0.4871, 0.7647, 0.2691], ["F", "2i", 0.3957, 0.9993, 0.0807]], "relaxed_in": "r²SCAN+rVV10", "starting_structure": "a measured one from the Crystallography Open Database"}, "values": {"stable_charges": null, "transition_levels": null, "formation_energy_with_fermi_level_at_valence_band_top_eV": null, "formation_energy_with_fermi_level_in_mid_gap_eV": null}, "ground_state": {"method": "r²SCAN+rVV10", "program": "our DFT code", "energy_above_hull_meV_per_atom": 82, "magnetic_order": "none"}, "notes_on_the_results": {"notes": ["The band edges are HSE06's, by our DFT code, 5.2 eV apart. Aligned by the mean electrostatic potential, HSE06's valence-band top lies 0.84 eV below r²SCAN+rVV10's, and its conduction-band bottom 0.41 eV above r²SCAN+rVV10's, whose gap is 3.93 eV with the supercell's settings. Unless it is said below, a deep level stays put while those edges move, so its depth changes by that edge's shift.", "The defect's levels aren't settled, since at a charge of +1 the whole cell rearranged. Started from the same rearrangement, the perfect supercell gains nothing that matters in PBEsol, so the rearrangement is the defect's own, and reaches too far for this cell.", "The study goes on without counting those runs of the defect, so none of the numbers below is settled. As the Fermi level rises through the gap, the defect's charge goes from +3 to +2, then +1, then 0, then −1. (+3/+2) lies 0.25 eV above the valence-band top and 4.94 eV below the conduction-band bottom. (+2/+1) lies 0.99 eV above the valence-band top and 4.20 eV below the conduction-band bottom. (+1/0) lies 2.64 eV above the valence-band top and 2.54 eV below the conduction-band bottom. (0/−1) lies 4.22 eV above the valence-band top and 0.97 eV below the conduction-band bottom. A missing state could only deepen the acceptor level.", "At a charge of −1, it has 2 H at 2.16 to 2.60 Å and 2 Al at 2.28 Å, where F had 2 Al at 1.87 Å and 2 H at 2.05 to 2.48 Å, and lies 0.5 Å off the site, and 3 H atoms have moved 0.7 to 0.9 Å away from the defect's site. At a charge of 0, with one unpaired electron and 77% of the atoms' spin on one S, it has 1 H at 2.19 Å and 2 Al at 2.35 to 2.41 Å, where F had 2 Al at 1.87 Å and 1 H at 2.05 Å, and lies 0.5 Å off the site, and 3 H atoms have moved 0.8 to 0.9 Å off their sites. At a charge of +1, it has 1 O at 1.75 Å, where F had 2 Al at 1.87 Å and 1 H at 2.05 Å (of which 1 H is now 2.41 Å away and 2 Al are now 2.32 to 2.63 Å away), and lies 1.0 Å off the site. At a charge of +2, with one unpaired electron and 71% of the atoms' spin on one S, it has 1 O at 1.68 Å, where F had 2 Al at 1.87 Å and 1 H at 2.05 Å (of which 1 H is now 2.99 Å away and 2 Al are now 3.09 to 3.55 Å away), and lies 2.0 Å off the site. At a charge of +3, it has 2 O at 1.63 to 1.74 Å, where F had 2 Al at 1.87 Å and 1 H at 2.05 Å (of which 1 H is now 3.01 Å away and 2 Al are now 2.86 to 3.65 Å away), and lies 1.9 Å off the site, and 2 O atoms have moved 0.6 to 0.8 Å off their sites.", "Formation energy, not settled: 2.54 eV with the Fermi level in mid-gap (−1.29 eV at the valence-band top and 1.62 eV at the conduction-band bottom), with chemical potentials, counted from the elements at 0 K, of −0.01 eV for S and −3.81 eV for F, in equilibrium with elemental C, N₂ gas at 1000 K and 1 bar, solid CH₄ from the Materials Project, solid AlPO₄ from the Materials Project, solid NH₄AlF₄ from the Materials Project, solid (NH₄)₃Al₂(PO₄)₃ from the Materials Project, solid Al₄(PO₄)₃(OH)₃ from the Materials Project and solid (NH₄)₂P₂S₆ from our own calculations. By these energies the crystal can't form from F₂, H₂, N₂ and O₂ at 1000 K and 1 bar (−1.09 eV for F, −0.71 eV for H, −1.03 eV for N and −1.10 eV for O), so, of the growths that its competing phases allow, the one that needs the least of those gases is taken, whether or not it is the best. Where the energy is below zero, the defect would form until it had moved the Fermi level. These energies put the crystal 82 meV per atom above its competing phases of other formulas, so it is taken as level with them, which narrows the chemical potentials' range or fixes them.", "At a charge of −1 the defect can capture a hole from the valence-band top, which frees 4.22 eV. Its luminescence isn't settled, since its levels aren't, so these numbers are only for information. The atoms then move, by 1.6 amu^½ Å in mass-weighted distance, and give 0.80 eV to phonons, so the emission peaks at 3.42 eV. Of that relaxation, 0.37 eV is the correction for the cell's size, mostly for the ions' polarisation beyond it. The motion and its forces are only those within the cell. By the forces that set off that motion, the phonons' mean energy is 73 meV, and so the Huang–Rhys factor is 11. That makes the band 0.57 eV wide at half its height in the cold, and 0.60 eV at 300 K. The two states' parabolas cross 3.7 eV up, which is the classical barrier to capture without light. Any error in HSE06's gap passes into these energies.", "At a charge of +3 and +1 at least one starting structure didn't settle, or rearranged the whole cell, and is left out. That near the valence-band top, and at so high a charge, (+3/+2) may not lie in the gap at all, given the error of the correction for the cell's size.", "These further numbers aren't settled. Another state at a charge of +1 isn't counted, since the whole cell rearranged. If it is counted, then by r²SCAN+rVV10's own states, at +3, +2, +1, 0 and −1, (+1/−1) lies 0.93 eV below the conduction-band bottom. The formation energy in mid-gap is then 0.88 eV, under the conditions of growth that favour the defect most.", "At a charge of +2 it has moved so far that it is really an interstitial beside a vacancy. Only the nearest neighbours are listed, so longer bonds may be left out."]}, "run_times": {"this_property": ["Our DFT code, r²SCAN single point, 2 runs (74 atoms): 9 s (18 k-points) and 24 s (60 k-points) on 16 vCPUs (AMD EPYC).", "Our DFT code, r²SCAN single point with band energies, 3 runs (74 atoms): from 19 s (36 k-points, bands at 4 k-points) to 49 s (18 k-points, bands at 69 k-points) on 16 vCPUs (AMD EPYC), summing to 99 s.", "Our DFT code, HSE06 single point with band energies (74 atoms, 8 k-points, bands at 2 k-points): 6.3 min on 32 vCPUs (Intel Xeon).", "Our DFT code, r²SCAN DFPT Γ-point phonons, permittivity and Born charges with their ground state (74 atoms, 18 k-points, further k-points of its own for the field's response): 4.2 min on 16 vCPUs (AMD EPYC).", "pydefect, finite-size charge corrections, 20 runs: 2 to 3 s each on 4 vCPUs, summing to 42 s.", "Its runs, timed or not, include those on the perfect crystal, and any on an element, but not those behind its hull of competing phases."]}}